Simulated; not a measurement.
{"formula": "Ba2Ta2O7", "space_group": "Imma", "property": "relaxed structure and formation energy", "method": {"name": "r²SCAN", "program": "dft", "known_error": "On oxides and halides in our tests, it missed measured formation enthalpies by 0.07 eV per atom and volumes by 1% on average. Its competing phases and elements may have used one too. Put on one zero, their energies agreed within 0.13 meV per atom in nine of ten, but about one magnetic run in fifty ended in another state."}, "notes": ["A learned potential took the relaxation's first steps, and DFT finished it. No distortion of lower symmetry was looked for, except any that an order of spins or orbitals brings, so the crystal may be unstable against one.", "The values with spin–orbit coupling rest on a further run, with no atom moved. All the others leave it out.", "The hull is built from a list of measured and predicted phases of these elements, in the same method. Most of those were relaxed by a learned potential and then loosely by DFT, which in a few left the potential's cell as it was.", "In our tests the cohesive energies of 22 transition metals missed by 0.4 eV per atom on average, and a compound carries its elements' errors in proportion.", "A label such as Ba1 counts that element's sites, in the structure's order.", "The formation energy is relative to bcc Ba, bcc Ta and O₂ molecules.", "The relaxed crystal is itself among the listed phases, one from the Materials Project.", "In a wide-gap oxide of Ti, V, Nb, Ta, Mo or W, the gap in r²SCAN is typically 0 to 15% below the measured edge of absorption, by our tests.", "With spin–orbit coupling a gap in r²SCAN is usually too narrow, so it needn't be nearer the real one than the gap without."], "structure": {"cell": {"a": 7.647, "b": 10.698, "c": 7.971}, "sites": [["Ba", "4a", 0, 0, 0], ["Ba", "4c", 0.25, 0.25, 0.25], ["Ta", "4b", 0, 0, 0.5], ["Ta", "4d", 0.25, 0.25, 0.75], ["O", "4e", 0, 0.25, 0.8358], ["O", "8h", 0, 0.0906, 0.2901], ["O", "16j", 0.1895, 0.1187, 0.5821]], "relaxed_in": "r²SCAN", "before_relaxation": {"source": "a calculated one from the Materials Project", "space_group": "Imma", "cell": {"a": 7.727, "b": 10.824, "c": 8.075}, "sites": [["Ba", "4a", 0, 0, 0], ["Ba", "4c", 0.25, 0.25, 0.25], ["Ta", "4b", 0, 0, 0.5], ["Ta", "4d", 0.25, 0.25, 0.75], ["O", "4e", 0, 0.25, 0.8337], ["O", "8h", 0, 0.0904, 0.2904], ["O", "16j", 0.1894, 0.1188, 0.5823]]}}, "values": {"formation_energy_eV_per_atom": -3.255, "energy_above_hull_meV_per_atom": 52, "cohesive_energy_eV_per_atom": 6.88, "band_gap_eV": 3.48, "gap_is_direct": false, "least_direct_gap_eV": 3.69, "density_g_per_cm3": 7.62, "volume_Å3_per_atom": 14.82, "magnetic_order": "none", "formation_energy_with_spin_orbit_eV_per_atom": -3.252, "band_gap_with_spin_orbit_eV": 3.35, "least_direct_gap_with_spin_orbit_eV": 3.55, "dimensions_of_bonding": 3, "is_polar": false, "nearest_neighbours_Å": {"Ta–O": 1.93, "Ba–O": 2.51}, "neighbours": {"Ba1": "8 O (2 at 2.51, 4 at 2.77 and 2 at 2.98 Å) [BaO₈ hexagonal bipyramid]", "Ba2": "8 O (4 at 2.58 and 4 at 3.03 Å)", "Ta1 and Ta2": "6 O at 1.93 to 2.03 Å [TaO₆ octahedron]", "O1 and O3": "2 Ta at 1.99 to 2.03 Å (141 to 145° apart) and 2 Ba at 2.77 to 3.03 Å", "O2": "1 Ta at 1.93 Å and 3 Ba (1 at 2.51 and 2 at 2.58 Å)"}, "shortest_distances_of_other_pairs_Å": {"Ba–Ba": 3.82, "Ba–Ta": 3.82, "Ta–Ta": 3.82}, "lowest_mixture_of_other_formulas": [{"formula": "Ba5Ta4O15", "space_group": "P-3m1", "share_of_atoms": 0.727, "formation_energy_eV_per_atom": -3.315, "structure_is_from": "the Materials Project"}, {"formula": "BaTa2O6", "space_group": "Pbam", "share_of_atoms": 0.273, "formation_energy_eV_per_atom": -3.283, "structure_is_by_analogy": true}], "energy_above_that_mixture_meV_per_atom": 52}, "notes_on_the_results": {"notes": ["Through its 8 O, Ba1 shares edges with 4 Ba and 6 Ta, and corners with 2 Ba and 2 Ta. Through its 8 O, Ba2 shares edges with 6 Ba and 6 Ta. Through its 6 O, Ta1 shares edges with 6 Ba, and corners with 2 Ba and 4 Ta (Ta–O–Ta 145°). Through its 6 O, Ta2 shares edges with 6 Ba, and corners with 6 Ta (Ta–O–Ta 141 to 145°).", "Another structure of this formula, one from the Materials Project in space group Cmcm, lies 38 meV per atom below the crystal. That structure has a formation energy of −3.293 eV per atom and 14.8 Å³ per atom, and is listed with 22 atoms in its primitive cell. On its own mesh of k-points, that structure's gap is 3.5 eV in r²SCAN.", "No moments survive from a start with parallel spins.", "The band gap is indirect, from the zone-boundary point k = (0.5, 0, 0.5) to Γ. The least direct gap lies at a point near k = (0, 0, 0.09). Here k is in the reciprocal axes of the conventional cell."]}, "run_times": {"relaxation_and_ground_state": ["The learned potential PET-MAD, first guess at the structure, which DFT may not use (22 atoms): 14 s on 4 vCPUs (AMD EPYC).", "r²SCAN single point, 3 runs (22 atoms): from 9 s (3×3×3 k-mesh) to 20 s (5×5×5 k-mesh) on 4 vCPUs (AMD EPYC), summing to 44 s.", "r²SCAN relaxation (22 atoms, 3×3×3 k-mesh, 3 steps): 7 s on 4 vCPUs (AMD EPYC).", "r²SCAN single point with band energies (22 atoms, 3×3×3 k-mesh, bands at 55 k-points): 8 s on 16 vCPUs (AMD EPYC).", "r²SCAN single point with band energies, 2 runs (22 atoms, 3×3×3 k-mesh): 11 s (bands at 7 k-points) and 14 s (bands at 15 k-points) on 4 vCPUs (AMD EPYC).", "r²SCAN+SOC single point with band energies, 2 runs (22 atoms, 3×3×3 k-mesh): 15 s (with a search for the band edges over many further k-points) and 16 s (bands at 10 k-points) on 16 vCPUs (AMD EPYC).", "Together these used 16 vCPU-minutes."]}}